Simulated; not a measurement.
{"formula": "Dy3AgGeS7", "space_group": "P6_3", "property": "point defect", "of": {"defect": "Er on Dy's site"}, "method": {"name": "r²SCAN supercell at one k-point, searched from several starting structures in PBEsol, corrected for its size, and set against HSE06's band edges, with the 4f electrons of Er held in the core, as many as Er³⁺ has", "program": "VASP 6.6.1, with our DFT code for the band edges and the permittivity, and pydefect 0.10.1 for the correction", "known_error": "This sort of defect wasn't checked systematically, but donors' levels deeper than 0.1 eV were 0.4 eV from measured ones on average, and anion vacancies' 0.6 eV; any level at which the 4f shell of Er gains or loses an electron is missing, and so is any charge that needs one; formation energies were 0.5 eV off for Schottky and Frenkel pairs, nearly all in halides, and a like calculation of neutral oxygen vacancies was 0.8 eV off."}, "notes": ["Charges from +2 to −4 were calculated, in a supercell of 48 atoms whose images lie 10.0 Å apart. There, at one mean-value k-point, away from Γ, VASP relaxed 26 defect structures with PBEsol, and then, with r²SCAN, the best at each charge that the defect held. A relaxation stops, often at its first step in the second functional, once it is predicted to gain under 4 meV more in the first or 8 meV in the second, and that gain is counted. One that runs out of steps may have up to 50 meV left. The size correction (after Kumagai and Oba) uses a static permittivity of 15.8 to 16.3 by axis.", "The 4f electrons of Er are held in the core, so any band edge, level or trapping that they would bring is left out.", "An electron that might trap itself beside it wasn't sought. Only the nearest neighbours are listed, so longer bonds may be left out.", "The remaining notes are on the crystal's structure and ground state.", "Dy is calculated as trivalent, with its 4f electrons held in the core, so their moment and levels are left out. Its PAW file is pslibrary's, regenerated with an added f projector that was set by agreement with VASP.", "r²SCAN puts Cu's and Ag's filled d levels too high, so such a compound's gap is typically 0.6 to 1.1 eV too narrow, and can close."], "caution": "Some of these results are doubtful; see the notes after them.", "values": {"stable_charges": null, "transition_levels": null, "formation_energy_with_fermi_level_at_valence_band_top_eV": null, "formation_energy_with_fermi_level_in_mid_gap_eV": null}, "structure": {"cell": {"a": 9.981, "c": 5.774}, "sites": [["Ag", "2a", 0, 0, 0], ["Dy", "6c", 0.1332, 0.361, 0.3978], ["Ge", "2b", "1/3", "2/3", 0.813], ["S", "2b", "1/3", "2/3", 0.1919], ["S", "6c", 0.107, 0.275, 0.9366], ["S", "6c", 0.1016, 0.5807, 0.6514]], "relaxed_in": "r²SCAN", "starting_structure": "a guess, made by putting other elements into another crystal's structure, and relaxing or resizing it with learned potentials"}, "ground_state": {"method": "r²SCAN", "program": "our DFT code", "energy_above_hull_meV_per_atom": 10, "magnetic_order_without_4f_moments": "none"}, "notes_on_the_results": {"notes": ["The band edges are HSE06's, by our DFT code, 2.9 eV apart. Aligned by the mean electrostatic potential, HSE06's valence-band top lies 0.40 eV below r²SCAN's, and its conduction-band bottom 0.20 eV above r²SCAN's, whose gap is 2.33 eV with the supercell's settings. The 4f electrons of Dy are held in the core, so any band edge, level or trapping that they would bring is left out. Unless it is said below, a deep level stays put while those edges move, so its depth changes by that edge's shift.", "The defect's levels aren't settled, since the search for a trapped hole found only one that has at most a quarter of its orbital on any one atom, and whose depth this method can't give.", "What follows is what came out all the same, and none of it is settled. As the Fermi level rises through the gap, the defect's charge goes from 0 to −2, then −4. (0/−2) isn't settled: at a charge of −1, its hole might trap itself in so polar a crystal, and no distortion that would trap it was calculated. Whatever that state's energy, the charges 0 and −2 cross 2.57 eV above the valence-band top and 0.36 eV below the conduction-band bottom. The charge of 0 may not be stable at all, since the state at a charge of −1 may lie lower. (−2/−4) lies 2.61 eV above the valence-band top and 0.31 eV below the conduction-band bottom. It takes more than one electron at once (negative U), and there the charge −3 lies 0.18 eV higher.", "At a charge of 0, it has 8 S at 2.72 to 3.23 Å and 1 Ag at 3.23 Å, where Dy had 8 S at 2.77 to 3.20 Å and 1 Ag at 3.21 Å. At a charge of −2, it has 8 S at 2.71 to 3.22 Å and 1 Ag at 3.24 Å, where Dy had 8 S at 2.77 to 3.20 Å and 1 Ag at 3.21 Å. At a charge of −4, it has 7 S at 2.67 to 3.07 Å and 1 Ag at 3.35 Å, where Dy had 8 S at 2.77 to 3.20 Å and 1 Ag at 3.21 Å (of which 1 S is now 3.49 Å away).", "At a charge of +2 it can rearrange, but the best such structure that was found misses being stable by 0.20 eV where it comes nearest: it has 8 S at 2.68 to 3.01 Å and 1 Ag at 3.24 Å, where Dy had 8 S at 2.77 to 3.20 Å and 1 Ag at 3.21 Å, and lies 0.3 Å off the site, and one S atom has moved 1.0 Å off its site, and two S have formed a bond of 2.18 Å.", "Formation energy, not settled: 0.11 eV with the Fermi level in mid-gap (0.11 eV at the valence-band top and −1.22 eV at the conduction-band bottom), under the conditions of growth that favour the defect most, with chemical potentials, counted from the elements at 0 K, of −5.12 eV for Er and −5.13 eV for Dy, in equilibrium with solid Dy₂S₃ (structure by analogy) and solid Er₂S₃ (structure by analogy). Where the energy is below zero, the defect would form until it had moved the Fermi level. These energies put the crystal 10 meV per atom above its competing phases of other formulas, which is within the functional's error, so it is taken as level with them, which narrows the chemical potentials' range or fixes them.", "At a charge of −4 the defect can capture a hole from the valence-band top, which frees 2.43 eV. Its luminescence isn't settled, since its levels aren't, so these numbers are only for information. The atoms then move, by 5.3 amu^½ Å in mass-weighted distance, and give 0.43 eV to phonons, so the emission peaks at 2.00 eV. Of that relaxation, 0.12 eV is the correction for the cell's size, mostly for the ions' polarisation beyond it. The motion and its forces are only those within the cell. By the forces that set off that motion, the phonons' mean energy is 24 meV, and so the Huang–Rhys factor is 18. That makes the band 0.24 eV wide at half its height in the cold, and 0.37 eV at 300 K. The two states' parabolas cross 2.3 eV up, which is the classical barrier to capture without light. Any error in HSE06's gap passes into these energies. This capture is at the level (−3/−4), 2.43 eV above the valence-band top and 0.49 eV below the conduction-band bottom. That isn't among the levels above, since the state at a charge of −3 misses being stable by 0.18 eV where it comes nearest. In that state, with one unpaired electron and 69% of the atoms' spin on one Ge and three S, it has 8 S at 2.70 to 3.35 Å and 1 Ag at 3.30 Å, where Dy had 8 S at 2.77 to 3.20 Å and 1 Ag at 3.21 Å.", "These further numbers aren't settled. At a charge of +1 the search for a trapped hole found one that is bound by 0.03 eV, but only 18% of it lies on its leading atom. The distortion that traps the hole costs 0.23 eV, so that its light would peak at 2.66 eV. With a calculated band mass of 0.79 free-electron masses, a hydrogen-like model would bind the hole at a charge of −1 by roughly 0.17 eV."]}, "run_times": {"this_property": ["Our DFT code, r²SCAN single point (24 atoms, 36 k-points): 14 s on 4 vCPUs (AMD EPYC).", "Our DFT code, HSE06 single point with band energies (24 atoms, 36 k-points, bands at 4 k-points): 11 min on 16 vCPUs (Intel Xeon).", "Our DFT code, r²SCAN single point with band energies (24 atoms, 45 k-points, bands at 4 k-points): 22 s on 4 vCPUs (AMD EPYC).", "Our DFT code, r²SCAN DFPT Γ-point phonons, permittivity and Born charges with their ground state (24 atoms, 45 k-points, 288-point k-mesh for the field's response in a reduced basis): 26 min on 16 vCPUs (Intel Xeon).", "pydefect, finite-size charge corrections, 34 runs: 2 to 3 s each on 4 vCPUs (AMD EPYC), summing to 77 s.", "Its runs, timed or not, include those on the perfect crystal, and any on an element, but not those behind its hull of competing phases."]}}